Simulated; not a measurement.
{"formula": "Eu2ScMoO6", "space_group": "P2_1/c", "property": "electric field gradients and quadrupole couplings", "method": {"name": "r²SCAN+U (U = 2.7 eV on Mo)", "program": "dft", "known_error": "In our tests on 74 crystals, none a known magnet or with a U, 83 quadrupole couplings lay typically 10% from the measured ones, but small ones can be far off, and in four salts with nearly degenerate d orbitals Fe's Mössbauer splittings were mostly 1.6 to 3 times too large."}, "notes": ["The gradients are for atoms at rest. Vzz is the tensor's principal value of largest size. A coupling is the size of eQVzz/h, for the isotope's tabulated quadrupole moment Q (Stone, IAEA, INDC(NDS)-0833, 2021). A site's number counts its element's sites in the structure's order.", "Spin–orbit coupling is left out, which can move the gradients at and beside Eu. In our tests it moved some heavy elements' by next to nothing, and Bi's in Bi₂Se₃ by over half.", "The gradients are those of the magnetic state, whose order, uneven filling of the orbitals or slight distortion can give a site a gradient or an asymmetry that the structure's symmetry forbids. Where it makes a site's atoms differ, the largest is given. An NQR line leaves out the hyperfine field of that order, which would split it.", "The remaining notes are on the crystal's structure and ground state.", "r²SCAN can make the volume of a compound of divalent Eu 5% too small. It also binds trivalent Eu too weakly, by about 0.6 eV for each Eu atom beyond its usual error, in our test against measurement.", "r²SCAN+U can choose the wrong magnetic order, or give one to a crystal that really has none."], "caution": "Some of these results are doubtful; see the notes after them.", "values": {"sites": {"Eu": {"Vzz_1e21_V_per_m2": null}, "Sc": {"Vzz_1e21_V_per_m2": -2.03, "asymmetry": 0.95, "Vzz_axis": "towards a neighbouring O", "isotope": "45Sc", "quadrupole_coupling_size_MHz": 10.8, "highest_NQR_line_MHz": 2.09}, "Mo": {"Vzz_1e21_V_per_m2": -10.3, "asymmetry": 0.12, "isotope": "95Mo", "quadrupole_coupling_size_MHz": 5.48, "highest_NQR_line_MHz": 1.64}, "O1": {"Vzz_1e21_V_per_m2": -2.61, "asymmetry": 0.37, "isotope": "17O", "quadrupole_coupling_size_MHz": 1.62, "highest_NQR_line_MHz": 0.472}, "O2": {"Vzz_1e21_V_per_m2": -3.22, "asymmetry": 0.17, "isotope": "17O", "quadrupole_coupling_size_MHz": 1.99, "highest_NQR_line_MHz": 0.594}, "O3": {"Vzz_1e21_V_per_m2": -2.84, "asymmetry": 0.73, "isotope": "17O", "quadrupole_coupling_size_MHz": 1.76, "highest_NQR_line_MHz": 0.486}}}, "structure": {"cell": {"a": 5.594, "b": 5.757, "c": 9.674, "beta": 125.02}, "sites": [["Eu", "4e", 0.2614, 0.0471, 0.7513], ["Sc", "2a", 0, 0, 0], ["Mo", "2d", 0.5, 0, 0.5], ["O", "4e", 0.1636, 0.03, 0.2556], ["O", "4e", 0.2549, 0.6976, 0.0461], ["O", "4e", 0.3468, 0.2016, 0.049]], "relaxed_in": "r²SCAN+U (U = 2.7 eV on Mo)", "starting_structure": "a guess, made by putting other elements into another crystal's structure, and relaxing or resizing it with learned potentials"}, "ground_state": {"method": "r²SCAN+U", "program": "dft", "energy_above_hull_meV_per_atom": 0, "magnetic_order": "ferromagnetic", "kind_of_order_is_decided_in_this_method": false}, "notes_on_the_results": {"notes": ["In 10²¹ V/m², Vzz comes out as −12.7 (asymmetry 0.17) at Eu. That isn't given as a value, since the f shell isn't half full, and this calculation can't be relied on for which of its orbitals are filled.", "At Mo, O1, O2 and O3, a coarser mesh of k-points may change the gradient by up to a quarter, or by 0.04 × 10²¹ V/m² where it is small.", "Where the asymmetry is near 1, Vzz's sign and axis say little.", "The remaining notes are on the crystal's structure and ground state.", "One compound that might be among its lowest competing phases, Eu₄Mo₄O₁₁ (from the Materials Project, space group Pbam, with 76 atoms in its primitive cell), went uncalculated, so the energy above the hull may be too low.", "Its Eu has a moment of about 6 μB, which marks it as trivalent, or nearly so. The real trivalent ion has no moment in its ground state, since its orbital moment, which is left out here, cancels its spin. r²SCAN+U also puts its one empty majority-spin 4f level at or just above the Fermi level, which closes any real gap or makes it far too narrow.", "The magnetic order is undecided, since the lowest states are too close to rank with confidence.", "The electrons with a U may settle in several states, and this is the lowest that a search found in this cell.", "r²SCAN puts europium's filled 4f states too high, which often closes a gap, and then makes its magnetic order unreliable. In that functional the crystal's electrons nearly fill whole bands, so the real one may well be a semiconductor."]}, "run_times": {"this_property": ["r²SCAN+U single point with electric field gradients, 2 runs (20 atoms, spin-polarised): 3.1 min (350 k-points) and 4.8 min (720 k-points) on 16 vCPUs (Intel Xeon)."]}}